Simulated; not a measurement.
{"formula": "Mg3BiN", "space_group": "Pm-3m", "property": "point defect", "of": {"defect": "interstitial Mg"}, "method": {"name": "r²SCAN supercell at one k-point, searched from several starting structures in PBEsol, corrected for its size, and set against HSE06's band edges", "program": "VASP 6.6.1, with our DFT code for the band edges and the permittivity, and pydefect 0.10.1 for the correction"}, "notes": ["Charges from +2 to 0 were calculated, in a supercell of 50 atoms whose images lie 9.8 Å apart. There, at one mean-value k-point, away from Γ, VASP relaxed seven defect structures with PBEsol, and then, with r²SCAN, the best at each charge that the defect held. A relaxation stops, often at its first step in the second functional, once it is predicted to gain under 4 meV more in the first or 8 meV in the second, and that gain is counted. One that runs out of steps may have up to 50 meV left. The size correction (after Kumagai and Oba) uses a static permittivity of 27.", "N₂ is taken as no richer than at 1000 K and 1 bar, and all else is at 0 K.", "Only its likeliest places were calculated, so a lower one may have been missed. Only the nearest neighbours are listed, so longer bonds may be left out.", "The remaining notes are on the crystal's structure and ground state.", "Without spin–orbit coupling, the gap in r²SCAN of a compound of Pb, Bi or Po can be far wider than the real one, as it is in PbTe and Bi₂Te₃.", "With spin–orbit coupling a gap in r²SCAN is usually too narrow, so it needn't be nearer the real one than the gap without."], "caution": "Some of these results are doubtful; see the notes after them.", "structure": {"cell": {"a": 4.396}, "sites": [["Mg", "3c", 0, 0.5, 0.5], ["Bi", "1a", 0, 0, 0], ["N", "1b", 0.5, 0.5, 0.5]], "relaxed_in": "r²SCAN", "starting_structure": "a calculated one from the Open Quantum Materials Database"}, "values": {"host_band_gap_eV": 1.26, "stable_charges": [2, 1, 0], "further_charges_may_be_stable": true, "transition_levels": [{"charges": "+2/+1", "above_valence_band_eV": 1.25, "below_conduction_band_eV": 0.02, "kind": "shallow donor"}, {"charges": "+1/0", "above_valence_band_eV": 1.26, "below_conduction_band_eV": 0.0, "kind": "shallow donor"}], "formation_energy_with_fermi_level_at_valence_band_top_eV": {"+2": 2.98, "+1": 4.23, "0": 5.49}, "formation_energy_with_fermi_level_in_mid_gap_eV": 4.25, "growth_for_these_energies": {"favours_the_defect": "most", "chemical_potentials_from_elements_at_0_K_eV": {"Mg": 0.0}, "in_equilibrium_with": ["elemental Mg"]}, "opposite_growth": {"chemical_potentials_from_elements_at_0_K_eV": {"Mg": -0.58}, "in_equilibrium_with": ["elemental Bi", "solid Mg₃N₂ from the Materials Project"], "adds_to_formation_energy_eV": 0.58}}, "ground_state": {"method": "r²SCAN", "program": "our DFT code", "energy_above_hull_meV_per_atom": 0, "magnetic_order": "none"}, "notes_on_the_results": {"notes": ["Aligned by the mean electrostatic potential, HSE06's valence-band top lies 0.27 eV below r²SCAN's, and its conduction-band bottom 0.08 eV below r²SCAN's, whose gap is 1.07 eV with the supercell's settings. These values leave out spin–orbit coupling, which narrows the ground state's gap by 0.41 eV. Unless it is said below, a deep level stays put while those edges move, so its depth changes by that edge's shift.", "The level (+2/+1) is shallow: no deeper state of its electron was found by a search that began in PBEsol, and a hydrogen-like model with a calculated band mass of 0.23 free-electron masses binds it by roughly 0.017 eV. The level (+1/0) is shallow: no deeper state of its electron was found by a search that began in PBEsol, and a hydrogen-like model with a calculated band mass of 0.23 free-electron masses binds it by under 0.01 eV.", "At a charge of +2, it has 2 N at 2.16 Å, 1 Mg at 2.29 Å and 2 Bi at 2.64 Å, and one Mg atom has moved 1.1 Å away from it.", "At a charge of 0 it or the atoms near it can rearrange, but the best such structure that was found misses being stable by 0.57 eV where it comes nearest: it has 1 N at 2.01 Å, 1 Mg at 2.38 Å and 2 Bi at 2.75 Å, and one Mg atom has moved 1.2 Å away from it.", "No run was made at a negative charge, since the search stops where PBEsol shows no level of the defect's own for more electrons, so such a state isn't ruled out."], "on_the_method": {"known_error": "This sort of defect wasn't checked systematically, but donors' levels deeper than 0.1 eV were 0.4 eV from measured ones on average, and anion vacancies' 0.6 eV; formation energies were 0.5 eV off for Schottky and Frenkel pairs, nearly all in halides, and a like calculation of neutral oxygen vacancies was 0.8 eV off."}}, "run_times": {"this_property": ["Our DFT code, r²SCAN single point (5 atoms, 108 k-points): 5 s on 4 vCPUs (AMD EPYC).", "Our DFT code, HSE06 single point with band energies (5 atoms, 256 k-points, bands at 3 k-points): 24 s on 16 vCPUs (Intel Xeon).", "Our DFT code, r²SCAN single point with band energies (5 atoms, 256 k-points, bands at 4 k-points): 8 s on 4 vCPUs (Intel Xeon).", "Our DFT code, r²SCAN DFPT Γ-point phonons, permittivity and Born charges with their ground state (5 atoms, 256 k-points, 2,048-point k-mesh for the density and further k-points of its own for the field's response): 2.0 min on 4 vCPUs (Intel Xeon).", "pydefect, finite-size charge corrections, 7 runs: 2 s each on 4 vCPUs (Intel Xeon), summing to 14 s.", "Its runs, timed or not, include those on the perfect crystal, and any on an element, but not those behind its hull of competing phases."]}}